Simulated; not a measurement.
{"formula": "YSc2N3", "space_group": "P-3m1", "property": "shifts of the vibrations at Γ with pressure", "method": {"name": "harmonic modes at Γ, from force constants by perturbation theory in r²SCAN, in cells with 1% less and more volume, with the shape and atoms relaxed", "program": "The DFT code, with our own scripts for the modes and their slopes", "known_error": "In our tests on 14 insulators without moments, half of 62 measured slopes, all under 10 cm⁻¹ per GPa, were met within 0.4, and nine in ten within 1.1."}, "notes": ["A Grüneisen parameter is −d ln ν/d ln V, and a slope is that times the frequency over the bulk modulus, both at zero pressure and 0 K.", "In our tests, two codes' Grüneisen parameters differed by up to 0.15 for lines above 170 cm⁻¹, and mostly by up to 0.4 for those from 90 to 150, and none under 90 was compared. For a line near 90 cm⁻¹ that pressure softens fast, they were −5.9 and −4.4.", "Polar modes are taken at their transverse frequencies."], "caution": "The crystal's structure or ground state is in some doubt; see the notes after the results.", "structure": {"cell": {"a": 3.278, "c": 8.029}, "sites": [["Y", "1a", 0, 0, 0], ["Sc", "2d", "1/3", "2/3", 0.3404], ["N", "1b", 0, 0, 0.5], ["N", "2d", "1/3", "2/3", 0.8198]], "relaxed_in": "r²SCAN", "starting_structure": "a calculated one from the Open Quantum Materials Database"}, "values": {"highest_mode_slope_cm-1_per_GPa": 3.6, "highest_mode_gruneisen_parameter": 1.1, "least_gruneisen_parameter_of_modes_from_50_cm-1": 1.03, "modes": [{"frequency_cm-1": 149, "symmetry": "Eu", "allowed_in": "infrared", "gruneisen_parameter": 2.2, "slope_cm-1_per_GPa": 1.7, "kinetic_energy_and_motion": "Y 53%, Sc 45%"}, {"frequency_cm-1": 174, "symmetry": "Eg", "allowed_in": "Raman", "gruneisen_parameter": 2.7, "slope_cm-1_per_GPa": 2.4, "kinetic_energy_and_motion": "Sc 98%"}, {"frequency_cm-1": 245, "symmetry": "A2u", "allowed_in": "infrared", "gruneisen_parameter": 2.88, "slope_cm-1_per_GPa": 3.6, "kinetic_energy_and_motion": "N 73%, Y 26%"}, {"frequency_cm-1": 254, "symmetry": "Eu", "allowed_in": "infrared", "gruneisen_parameter": 3.39, "slope_cm-1_per_GPa": 4.4, "kinetic_energy_and_motion": "N 80%; stretches Sc–N"}, {"frequency_cm-1": 330, "symmetry": "A2u", "allowed_in": "infrared", "gruneisen_parameter": 1.3, "slope_cm-1_per_GPa": 2.2, "kinetic_energy_and_motion": "Sc 55%, Y 30%, N 15%"}, {"frequency_cm-1": 374, "symmetry": "A1g", "allowed_in": "Raman", "gruneisen_parameter": 1.03, "slope_cm-1_per_GPa": 2.0, "kinetic_energy_and_motion": "Sc 86%"}, {"frequency_cm-1": 389, "symmetry": "Eg", "allowed_in": "Raman", "gruneisen_parameter": 1.82, "slope_cm-1_per_GPa": 3.6, "kinetic_energy_and_motion": "N 98%"}, {"frequency_cm-1": 393, "symmetry": "Eu", "allowed_in": "infrared", "gruneisen_parameter": 1.99, "slope_cm-1_per_GPa": 4.0, "kinetic_energy_and_motion": "N 98%; stretches Sc–N"}, {"frequency_cm-1": 625, "symmetry": "A2u", "allowed_in": "infrared", "gruneisen_parameter": 1.14, "slope_cm-1_per_GPa": 3.7, "kinetic_energy_and_motion": "N 92%; stretches Sc–N"}, {"frequency_cm-1": 635, "symmetry": "A1g", "allowed_in": "Raman", "gruneisen_parameter": 1.1, "slope_cm-1_per_GPa": 3.6, "kinetic_energy_and_motion": "N 86%; stretches Sc–N and Y–N"}], "bulk_modulus_GPa": 194, "percent_change_of_axes_for_1_percent_of_volume": {"a": 0.34, "c": 0.32}}, "ground_state": {"method": "r²SCAN", "program": "dft", "energy_above_hull_meV_per_atom": 54, "magnetic_order": "none"}, "notes_on_the_results": {"notes": ["A separate calculation of its harmonic spectrum, by frozen waves, found no imaginary mode at its own wavevectors.", "The remaining notes are on the crystal's structure and ground state.", "In r²SCAN, a gap as narrow as this crystal's is often half the real one, or less."]}, "run_times": {"this_property": ["r²SCAN relaxation in a fixed cell, 5 runs (6 atoms, 605 k-points): from 9 s (1 step) to 14 s (3 steps) on 4 vCPUs (AMD EPYC), summing to 61 s.", "r²SCAN DFPT Γ-point phonons with their ground state, 3 runs (6 atoms, 400 k-points): 11 to 20 s each on 16 vCPUs, summing to 44 s.", "Together these used 16 vCPU-minutes."]}}